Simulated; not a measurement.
{"formula": "LiBO2", "space_group": "I-42d", "property": "point defect", "of": {"defect": "Cl on O's site"}, "method": {"name": "r²SCAN supercell at one k-point, searched from several starting structures in PBEsol, relaxed in VASP, given its energies by single points in our DFT code, corrected for its size, and set against HSE06's band edges", "program": "VASP 6.6.1 for the supercells' structures, with our DFT code for their energies, our DFT code for the band edges and the permittivity, and pydefect 0.10.1 for the correction", "known_error": "Twenty donors' levels were 0.15 eV from measured ones on average, but the seven deeper than 0.1 eV were 0.4 off and the worst 1.4; formation energies were 0.5 eV off for Schottky and Frenkel pairs, nearly all in halides, and a like calculation of neutral oxygen vacancies was 0.8 eV off. All those tests but the oxygen vacancies' had VASP's energies for the supercells, and not our DFT code's. The cells weren't relaxed again in our DFT code, which would usually change the energies only slightly. A capture's relaxation and emission peak are more sensitive to that."}, "notes": ["Charges from +1 to −1 were calculated, in a supercell of 128 atoms whose images lie 10.6 Å apart. There, at one mean-value k-point, away from Γ, VASP relaxed ten defect structures with PBEsol, and then, with r²SCAN, the best at each charge that the defect held. A relaxation stops, often at its first step in the second functional, once it is predicted to gain under 4 meV more in the first or 8 meV in the second, and that gain is counted. One that runs out of steps may have up to 50 meV left. The size correction (after Kumagai and Oba) uses a static permittivity of 6.5 to 9.9 by axis.", "The remaining notes are on the crystal's structure and ground state.", "The measured crystal that matches it was made under high pressure, and may be only metastable at normal pressure.", "The gap in r²SCAN is typically 20 to 30% too narrow, by our tests."], "caution": "Some of these results are doubtful; see the notes after them.", "structure": {"cell": {"a": 4.177, "c": 6.535}, "sites": [["Li", "4a", 0, 0, 0], ["B", "4b", 0, 0, 0.5], ["O", "8d", 0.3412, 0.25, 0.125]], "relaxed_in": "r²SCAN", "starting_structure": "a measured one from the Crystallography Open Database"}, "values": {"host_band_gap_eV": 9.21, "stable_charges": [1, -1], "transition_levels": [{"charges": "+1/-1", "above_valence_band_eV": 6.85, "below_conduction_band_eV": 2.36}], "formation_energy_with_fermi_level_at_valence_band_top_eV": {"+1": -0.79, "0": 6.38, "-1": 12.91}, "formation_energy_with_fermi_level_in_mid_gap_eV": 3.81, "growth_for_these_energies": {"favours_the_defect": "most", "chemical_potentials_from_elements_at_0_K_eV": {"Cl": -2.79, "O": -4.38}, "in_equilibrium_with": ["solid B₆O from the Materials Project", "solid LiCl from the Materials Project", "solid Li₁₀B₁₄O₂₅Cl₂ from the Materials Project"]}, "capture_of_a_carrier": {"charge_before": -1, "captures": "hole", "zero_phonon_line_eV": 6.54, "relaxation_energy_eV": 3.28, "mean_phonon_energy_meV": 96, "huang_rhys_factor": 34.2, "classical_barrier_to_nonradiative_capture_eV": 0.81, "emission_peak_if_radiative_eV": 3.26, "emission_width_at_300_K_eV": 1.35}}, "ground_state": {"method": "r²SCAN", "program": "our DFT code", "energy_above_hull_meV_per_atom": 0, "magnetic_order": "none"}, "notes_on_the_results": {"notes": ["Aligned by the mean electrostatic potential, HSE06's valence-band top lies 0.90 eV below r²SCAN's, and its conduction-band bottom 0.20 eV above r²SCAN's, whose gap is 8.11 eV with the supercell's settings. Unless it is said below, a deep level stays put while those edges move, so its depth changes by that edge's shift.", "The formation energies and levels are from single points in our DFT code with r²SCAN, at the same k-point, on the structures that VASP relaxed: the perfect cell's and the defect's at charges of +1, 0 and −1. The elements' energies are our DFT code's too, as the chemical potentials are. The structures, the spins, the orbitals that decide which states count and the relaxation that follows a capture are VASP's. So are r²SCAN's own gap and band edges above, and the energy by which the perfect crystal traps a carrier, which therefore compares only roughly with the energies here.", "The level (+1/−1) takes more than one electron at once (negative U), and there the charge 0 lies 0.31 eV higher.", "At a charge of +1, it has 2 B at 1.97 Å and 2 Li at 2.20 Å, where O had 2 B at 1.48 Å and 2 Li at 1.95 Å, and lies 0.3 Å off the site. At a charge of −1, it has 1 B at 1.85 Å and 2 Li at 2.13 to 2.21 Å, where O had 2 B at 1.48 Å and 2 Li at 1.95 Å (of which 1 B is now 2.58 Å away), and lies 0.4 Å off the site, and 2 B atoms have moved 0.7 to 0.8 Å off their sites.", "At a charge of −1 the defect can capture a hole from the valence-band top, which frees 6.54 eV. The atoms then move, by 3.7 amu^½ Å in mass-weighted distance, and give 3.28 eV to phonons, so the emission peaks at 3.26 eV. Of that relaxation, 0.39 eV is the correction for the cell's size, mostly for the ions' polarisation beyond it. The motion and its forces are only those within the cell. By the forces that set off that motion, the phonons' mean energy is 96 meV, and so the Huang–Rhys factor is 34. That makes the band 1.32 eV wide at half its height in the cold, and 1.35 eV at 300 K. The two states' parabolas cross 0.81 eV up, which is the classical barrier to capture without light. Any error in HSE06's gap passes into these energies. This capture is at the level (0/−1), 6.54 eV above the valence-band top and 2.67 eV below the conduction-band bottom. That isn't among the levels above, since the state at a charge of 0 misses being stable by 0.31 eV where it comes nearest. In that state, with one unpaired electron and 59% of the atoms' spin on one B, it has 1 B at 1.86 Å and 2 Li at 2.14 to 2.17 Å, where O had 2 B at 1.48 Å and 2 Li at 1.95 Å (of which 1 B is now 2.54 Å away), and lies 0.4 Å off the site, and one B atom has moved 0.8 Å away from the defect's site. Stiff modes rule the phonons' mean energy, so the Huang–Rhys factor is a lower bound. The hole is taken from its band's edge, though by this method it first traps itself in this crystal, by 0.89 eV, which would lower the zero-phonon line by as much. In our tests in GaN, this method's emission peaks were 0.15 to 0.9 eV too low.", "Cl₂ and O₂ are taken as no richer than at 1000 K and 1 bar, and all else is at 0 K. With the Fermi level less than 0.79 eV above the valence-band top its energy is below zero, so it would form until it had pushed the Fermi level back. The supercell's shape and volume were held, and the strain around this Cl reaches its images, so the formation energies may be too high or too low.", "Only the nearest neighbours are listed, so longer bonds may be left out. HSE06 often makes so wide a gap too narrow, by a few tenths of an eV or, in the widest, by over 2 eV, so levels may lie further from one edge or both than is given, and one just inside the true gap may be missed. The edges' error also passes into the formation energies of charged states, and of those with a shallow or localised carrier."]}, "run_times": {"this_property": ["Our DFT code, r²SCAN single point (8 atoms, 144 k-points): 5 s on 4 vCPUs (AMD EPYC).", "Our DFT code, HSE06 single point with band energies (8 atoms, 5×5×5 k-mesh, bands at 3 k-points): 12 s on 16 vCPUs (AMD EPYC).", "Our DFT code, r²SCAN single point with band energies (8 atoms, 7×7×7 k-mesh, bands at 4 k-points): 5 s on 4 vCPUs (AMD EPYC).", "Our DFT code, r²SCAN DFPT Γ-point phonons, permittivity and Born charges with their ground state (8 atoms, 144 k-points, further k-points of its own for the field's response): 16 s on 4 vCPUs (AMD EPYC).", "pydefect, finite-size charge corrections, 10 runs: 2 to 3 s each on 4 vCPUs (AMD EPYC), summing to 29 s.", "Our DFT code, r²SCAN single point, 4 runs (128 atoms, 1 k-point): from 40 s (charged cell) to 72 s (spin-polarised) on 4 vCPUs (Intel Xeon), summing to 3.3 min.", "Its runs, timed or not, include those on the perfect crystal, and any on an element, but not those behind its hull of competing phases."]}}